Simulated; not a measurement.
{"formula": "Rb2CaPaTe4", "space_group": "P2/m", "property": "magnetic ground state among collinear orders", "method": {"name": "r²SCAN+rVV10", "program": "dft", "known_error": "On compounds of Ce, Yb and the actinides in our tests, it told rightly whether a magnet has a net moment or is an antiferromagnet in 29 of 41, and gave moments to 30 of 43 that have no magnetic order. Its competing phases and elements may have used any of our builds. Put on one zero, their energies agreed within 0.13 meV per atom in nine of ten, but about one magnetic run in fifty ended in another state."}, "notes": ["The moments are spins alone, and a site's is that within a sphere whose radius is about 0.4 of its atom's shortest bond.", "The values with spin–orbit coupling rest on a further run, with no atom moved and the spins started along c. All the others leave it out.", "Few compounds of Pa have been made, so a missing competing phase is likelier than usual.", "A partly filled 5f shell has several states in r²SCAN, and a calculation can end in one that is up to 0.1 eV per atom above the lowest, with another gap and another ranking of the magnetic orders.", "The moments on protactinium are the spins alone, without the orbital moment, which opposes the spin and is usually as large or larger. The real moments on protactinium, and their order, may be quite different, or they may vanish.", "The fillings of the 5f orbitals in these states weren't compared, so some of the difference between them may not be a coupling of the spins.", "With moments on an open 5f shell, the gap in r²SCAN+rVV10 was typically one to two thirds of HSE06's in our tests, both without spin–orbit coupling, which may narrow them.", "With spin–orbit coupling a gap in r²SCAN+rVV10 is usually too narrow, so it needn't be nearer the real one than the gap without."], "caution": "Some of these results are doubtful; see the notes after them.", "values": {"magnetic_order": "antiferromagnetic", "kind_of_order_is_decided_in_this_method": true, "net_moment_μB_per_formula_unit": 0.0, "site_moments_μB": {"Pa": [1.06, -1.06]}, "with_spin_orbit": {"sizes_of_spin_moments_μB": {"Pa": 0.97}}, "without_it_on_the_same_k_points": {"sizes_of_spin_moments_μB": {"Pa": 1.06}}, "list_of_orders": [{"order": "the ground state's order (spins opposed in half of the Pa–Pa pairs at 4.57 Å, none at 7.92 Å and all at 8.81 Å)", "energy_meV_per_magnetic_atom": -99}, {"order": "spins opposed in none of the Pa–Pa pairs at 4.57 Å, all at 7.92 Å and all at 8.81 Å", "energy_meV_per_magnetic_atom": -0.3}, {"order": "spins opposed in none of the Pa–Pa pairs at 4.57 Å, none at 7.92 Å and all at 8.81 Å", "energy_meV_per_magnetic_atom": -0.2}, {"order": "parallel spins", "energy_meV_per_magnetic_atom": 0}, {"order": "spins opposed in all of the Pa–Pa pairs at 4.57 Å, none at 7.92 Å and all at 8.81 Å", "energy_meV_per_magnetic_atom": 11.6}]}, "structure": {"cell": {"a": 7.907, "b": 4.609, "c": 8.806, "beta": 107.46}, "sites": [["Rb", "1a", 0, 0, 0], ["Rb", "1e", 0.5, 0.5, 0], ["Ca", "1f", 0, 0.5, 0.5], ["Pa", "1g", 0.5, 0, 0.5], ["Te", "2m", 0.2451, 0, 0.7033], ["Te", "2n", 0.2728, 0.5, 0.2959]], "relaxed_in": "r²SCAN+rVV10", "starting_structure": "a calculated one from the Alexandria database"}, "ground_state": {"method": "r²SCAN+rVV10", "program": "dft", "energy_above_hull_meV_per_atom": 0}, "notes_on_the_results": {"notes": ["By their coarse meshes of k-points, the list's energies can be several meV off.", "Spins are opposed in half of the Pa–Pa pairs at 4.61 Å. The spins form (012) layers 3.1 Å apart, two up and two down.", "This is the lowest state found from ten collinear starts. The list's distances and energies, per Pa, are from rougher runs with fewer k-points, on the structure relaxed from parallel spins. With the two compared states relaxed and with the full k-points, this state lies 102 meV per Pa below parallel spins. The list leaves out further states, from +3.6 up.", "The ground state's band edges weren't searched for again with spin–orbit coupling, so its gap with that may be too wide."]}}